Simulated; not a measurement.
{"formula": "Sc6AgIn5", "space_group": "Cmmm", "property": "altermagnetism and spin splitting", "method": {"name": "r²SCAN", "program": "dft", "known_error": "Its classing of a given order agreed with a second analysis for all 137 antiferromagnets in our tests, so it is as sure as the calculated order and structure."}, "notes": ["The remaining notes are on the crystal's structure and ground state.", "r²SCAN can give a metal moments that are too large, or that the real one lacks, and can choose the wrong order."], "values": {"is_altermagnet": false, "largest_spin_moment_within_a_sphere_μB": 0.3}, "structure": {"cell": {"a": 4.559, "b": 13.703, "c": 8.407}, "sites": [["Sc", "4k", 0, 0, 0.246], ["Sc", "8n", 0, 0.3339, 0.2474], ["Ag", "2b", 0.5, 0, 0], ["In", "2c", 0.5, 0, 0.5], ["In", "4i", 0, 0.1634, 0], ["In", "4j", 0, 0.1669, 0.5]], "relaxed_in": "r²SCAN", "starting_structure": "a calculated one from the Alexandria database"}, "ground_state": {"method": "r²SCAN", "program": "dft", "energy_above_hull_meV_per_atom": 15, "magnetic_order": "antiferromagnetic"}, "notes_on_the_results": {"notes": ["In the calculated order, spins are parallel out to 3.24 Å, and opposed in all of the Sc1–Sc1 pairs at 4.14 Å and in all of the Sc2–Sc2 pairs at 4.16 Å. An element's sites are numbered as they come in the structure. The real crystal's pattern can be another.", "It isn't an altermagnet, since an inversion takes one spin's atoms to the other's, which makes the two spins' bands the same at every k-point. None of the orders that were searched is one."]}}